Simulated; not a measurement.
{"formula": "HfSnO4", "space_group": "I4_1/a", "property": "elastic stiffness", "method": {"name": "r²SCAN, from the stresses under strains of about 1% with the atoms relaxed, at 0 K", "program": "dft", "known_error": "In our tests of r²SCAN on semiconductors and insulators without moments, the bulk modulus was typically 6% from the measured one (167 crystals), and the shear modulus 4%, mostly too high (57)."}, "notes": ["The constants are the independent ones, in Voigt's notation, with x along a and y in the plane of a and b.", "The values leave out spin–orbit coupling.", "The remaining notes are on the crystal's structure and ground state.", "The gap in r²SCAN is typically 20 to 30% too narrow, by our tests."], "values": {"bulk_modulus_GPa": null, "shear_modulus_GPa": null, "young_modulus_GPa": null, "poisson_ratio": null, "elastically_stable": false, "elastic_constants_GPa": {"C11": 412, "C12": 148, "C13": 104, "C33": 306, "C44": 27.8, "C66": -82.0, "C16": 52.1}, "density_g_per_cm3": 8.83}, "structure": {"origin_choice": 2, "cell": {"a": 5.071, "c": 10.563}, "sites": [["Hf", "4a", 0, 0.25, 0.125], ["Sn", "4b", 0, 0.25, 0.625], ["O", "16f", 0.2072, 0.02, 0.2832]], "relaxed_in": "r²SCAN", "starting_structure": "a calculated one from the Open Quantum Materials Database"}, "ground_state": {"method": "r²SCAN", "program": "dft", "energy_above_hull_meV_per_atom": 88, "magnetic_order": "none"}, "notes_on_the_results": {"notes": ["The crystal is mechanically unstable, and has no moduli: a strain in the proportions ε₁ = −0.1, ε₂ = 0.1, ε₆ = 1 lowers its energy.", "The remaining notes are on the crystal's structure and ground state.", "Another structure of this formula, one from Alexandria in space group I4_1md, lies 38 meV per atom below the crystal."]}, "run_times": {"this_property": ["r²SCAN relaxation in a fixed cell for the elastic constants, 4 runs (12 atoms, 128 k-points): from 10 s (5 steps) to 21 s (6 steps) on 16 vCPUs (AMD EPYC), summing to 57 s.", "r²SCAN relaxation in a fixed cell for the elastic constants (12 atoms, 128 k-points, 1 step): 9 s on 4 vCPUs (AMD EPYC).", "Together these used 16 vCPU-minutes."]}}